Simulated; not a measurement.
{"formula": "AlF3", "space_group": "R-3c", "property": "Seebeck coefficient against doping and temperature", "of": {"carriers": "holes"}, "method": {"name": "Boltzmann equation at a constant relaxation time, on r²SCAN's bands with spin–orbit coupling", "program": "The DFT code and BoltzTraP2 26.3.1", "known_error": "In our only tests with gaps over 1 eV in r²SCAN, on three oxides and TiCoSb, whose gaps reach 2.2 eV, it fell short of all 14 measured coefficients, typically by a third."}, "notes": ["BoltzTraP2 interpolated the bands from 93 k-points that symmetry leaves distinct, and misses further points near the edges by about 1 meV.", "Each mass is that of one parabolic band with as many holes and the same conductivity or Seebeck coefficient.", "The values without an axis are for grains of all orientations side by side.", "While one sign of carrier conducts, the coefficient depends on how the relaxation time changes with energy, and not on its length. The second set of values has scattering in proportion to the density of states, which in doped crystals missed measurements by more, nearly always falling short, and sometimes had the wrong sign.", "Doping only moves the Fermi level in the static crystal's bands, which is crude at 10²¹ per cm³. Phonon drag and polarons are left out, and whether the crystal can be so doped or so heated isn't calculated.", "The remaining notes are on the crystal's structure and ground state.", "The gap of a halide in r²SCAN is typically 25 to 35% too narrow, by our tests."], "caution": "Some of these results are doubtful; see the notes after them.", "structure": {"cell": {"a": 4.883, "c": 12.482}, "sites": [["Al", "6b", 0, 0, 0], ["F", "18e", 0.4134, 0, 0.25]], "relaxed_in": "r²SCAN", "starting_structure": "a measured one from the Crystallography Open Database"}, "values": {"net_doping_per_cm3": [1e+18, 1e+19, 1e+20, 1e+21], "seebeck_coefficient_microvolt_per_K": {"300 K": [810, 612, 416, 232], "600 K": [890, 692, 494, 296], "900 K": [919, 721, 522, 324]}, "seebeck_coefficient_with_scattering_by_density_of_states_microvolt_per_K": {"300 K": [713, 515, 321, 159], "600 K": [843, 645, 448, 258], "900 K": [889, 691, 492, 296]}, "seebeck_coefficient_by_axis_microvolt_per_K": {"a": {"300 K": [829, 631, 434, 248], "600 K": [901, 702, 504, 306], "900 K": [925, 726, 528, 329]}, "c": {"300 K": [789, 591, 394, 210], "600 K": [874, 676, 478, 282], "900 K": [909, 711, 512, 314]}}, "conductivity_over_relaxation_time_1e18_per_ohm_m_s": {"300 K": [0.0049, 0.049, 0.49, 4.9], "600 K": [0.0048, 0.048, 0.48, 4.8], "900 K": [0.0044, 0.044, 0.44, 4.3]}, "conductivity_over_relaxation_time_by_axis_1e18_per_ohm_m_s": {"a": {"300 K": [0.004, 0.04, 0.4, 4.1], "600 K": [0.0044, 0.044, 0.44, 4.4], "900 K": [0.0041, 0.041, 0.41, 4.1]}, "c": {"300 K": [0.0069, 0.069, 0.68, 6.5], "600 K": [0.0057, 0.057, 0.57, 5.6], "900 K": [0.0049, 0.049, 0.49, 4.8]}}, "fermi_level_below_the_valence_band_top_eV": {"300 K": [-0.17, -0.11, -0.04, 0.02], "600 K": [-0.4, -0.28, -0.16, -0.03], "900 K": [-0.65, -0.47, -0.29, -0.11]}, "conductivity_mass_in_electron_masses": {"300 K": [5.7, 5.7, 5.7, 5.7], "600 K": [5.8, 5.8, 5.8, 5.9], "900 K": [6.4, 6.4, 6.4, 6.5]}, "seebeck_mass_in_electron_masses": {"300 K": [12, 12, 12, 13], "600 K": [11, 11, 11, 11], "900 K": [9.0, 9.0, 9.0, 8.8]}, "highest_power_factor_over_relaxation_time_1e10_W_per_m_K2_s": {"300 K": 26, "600 K": 42, "900 K": 45}, "doping_at_that_power_factor_per_cm3": {"300 K": 1e+21, "600 K": 1e+21, "900 K": 1e+21}, "seebeck_coefficient_at_that_power_factor_microvolt_per_K": {"300 K": 232, "600 K": 296, "900 K": 324}, "gap_of_these_bands_eV": 9.07}, "ground_state": {"method": "r²SCAN", "program": "dft", "energy_above_hull_meV_per_atom": 0, "magnetic_order": "none"}, "notes_on_the_results": {"notes": ["The holes are so heavy that they may hop rather than move in bands, which the calculation assumes.", "The bands have a gap of 9.07 eV, against a gap of 9.08 eV without spin–orbit coupling.", "Within 0.3 eV of their top, the valence bands have maxima at Γ (one valley) and at Γ (one valley, 0.02 eV lower).", "The highest power factor is sought among the dopings of 10¹⁷ to 10²¹ per cm³ that give the coefficient the carriers' own sign, and leave the Fermi level within 0.5 eV of the gap. At 300, 600 and 900 K it is still rising at one of those limits."]}, "run_times": {"this_property": ["r²SCAN+SOC single point with band energies, 2 runs (8 atoms, 5×5×5 k-mesh): 4 s (bands at 50 k-points) and 5 s (bands at 49 k-points) on 16 vCPUs (AMD EPYC).", "r²SCAN+SOC single point with band energies (8 atoms, 5×5×5 k-mesh, bands at 18 k-points): 19 s on 4 vCPUs (AMD EPYC).", "BoltzTraP2, band interpolation and Boltzmann transport (8 atoms, 10 bands, 93 irreducible k-points): 12 s on 4 vCPUs (AMD EPYC).", "BoltzTraP2, band interpolation and search for valleys (8 atoms, 10 bands, 93 irreducible k-points): 4 s on 4 vCPUs (AMD EPYC).", "Together these used 4.7 vCPU-minutes."]}}